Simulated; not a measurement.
{"formula": "BaFeF4", "space_group": "Cmc2_1", "property": "relaxed structure and ground state", "method": {"name": "r²SCAN+D4", "program": "dft", "in_general": "The crystal is relaxed with density functional theory in a plane-wave PAW code, using r²SCAN+D4, with spin. That is r²SCAN, a meta-GGA functional, with the D4 correction for dispersion forces. DFT starts from a learned potential's guess (PET-MAD or PET-OMat) where that lies near the starting structure, and from the starting structure too where the guess goes far. A few collinear magnetic orders are tried wherever a moment survives, and the relaxation keeps the starting symmetry unless such an order lowers it. All this is at 0 K, for perfectly ordered crystals, without zero-point energy, spin–orbit coupling or a Hubbard U. D4 adds an attraction between pairs of atoms, whose strength goes by their elements, their numbers of neighbours and their estimated charges, and a term for triples. For many elements the pairs' strength can change abruptly with the number of neighbours, which put steps of up to 40 meV per atom in the energies of their measured crystals as we scaled the cells. Such steps turned up with Be, Na, Mg, K, Ca, Cr, Mn, Fe, Co, Ni, Rb, Sr, Tc, Ru, Pd, In, Sn, Cs, Ba, Eu, Re, Os, Tl and Pb, though seldom with some of them. Smaller ones, of up to about 7 meV per atom, also turned up with some of the other elements, most often Mo and W."}, "notes": ["The dispersion term of r²SCAN+D4 can change abruptly with an atom's number of neighbours. As we scaled measured crystals' cells, this put steps of up to 39 meV per atom in the energies of some with Fe, and of up to 10 meV per atom in the energies of some with Ba. We didn't check this crystal or its elements' references for such a step. One could make its cell and energy wrong."], "values": {"volume_Å3_per_atom": 15.0, "density_g_per_cm3": 4.97, "formation_energy_eV_per_atom": -3.307, "band_gap_eV": 1.4, "least_direct_gap_eV": 1.4, "magnetic_order": "antiferromagnetic", "net_spin_moment_μB_per_formula_unit": 0.0, "largest_atomic_spin_moment_μB": 3.36}, "structure": {"cell": {"a": 4.299, "b": 14.785, "c": 5.663}, "sites": [["Ba", "4a", 0, 0.1491, 0], ["Fe", "4a", 0, 0.4115, 0.0315], ["F", "4a", 0, 0.0825, 0.5322], ["F", "4a", 0, 0.3023, 0.2376], ["F", "4a", 0, 0.323, 0.7603], ["F", "4a", 0, 0.4687, 0.3851]], "relaxed_in": "r²SCAN+D4", "starting_structure": "a measured one from the Crystallography Open Database", "before_relaxation": {"space_group": "Cmc2_1", "cell": {"a": 4.24, "b": 14.873, "c": 5.834}, "sites": [["Ba", "4a", 0, 0.1508, 0], ["Fe", "4a", 0, 0.4135, 0.0412], ["F", "4a", 0, 0.0799, 0.5474], ["F", "4a", 0, 0.3011, 0.239], ["F", "4a", 0, 0.331, 0.7636], ["F", "4a", 0, 0.4689, 0.3755]]}}, "measured": ["Measured at an unlisted temperature: a = 4.240 Å, b = 14.873 Å and c = 5.834 Å (Averdunk and Hoppe, Zeitschrift für anorganische und allgemeine Chemie 559, 111, 1988; COD 1539611). The relaxed volume is 2.2% smaller. In the measured cell, the relaxed fractional coordinates put every atom within 0.12 Å of its measured place."], "notes_on_the_results": {"notes": ["Relaxed BaFeF₄: space group Cmc2_1, 12 atoms in the primitive cell, 15.00 Å³ per atom, 4.97 g/cm³", "Neighbours: Ba has 11 F at 2.64 to 3.43 Å [2 more F at 4.06 Å]. Fe has 6 F at 1.96 to 2.17 Å [FeF₆ octahedron, uneven bonds, angles 77 to 105°]. F1 has 2 Fe at 2.15 Å (175° apart) and 3 Ba (1 at 2.83, 1 at 3.17 and 1 at 3.43 Å). F2 has 1 Fe at 1.99 Å and 3 Ba (1 at 2.64 and 2 at 2.71 Å). F3 has 1 Fe at 2.02 Å and 3 Ba (2 at 2.64 and 1 at 2.91 Å). F4 has 2 Fe at 1.96 and 2.17 Å (138° apart) and 2 Ba at 2.84 Å. The shortest Ba–Fe distance is 3.53 Å and Fe–Fe 3.86 Å.", "Formation energy: −3.307 eV per atom, from bcc Ba (space group Im-3m), ferromagnetic bcc Fe (space group Im-3m) and F₂ molecules.", "Magnetism: antiferromagnetic, with no net moment. Spins are opposed in all of the Fe–Fe pairs at 3.86 Å and in all at 4.30 Å. The spins form alternating (112) layers, 2.3 Å apart. The pairs that F bridges at over 140° are Fe–F–Fe at 4.30 Å (175°), all opposed. The moments within atomic spheres, whose radii are about 0.4 of each atom's shortest bond and so grow with it, are Fe ±3.36, F2 ±0.05, F3 ±0.04 μB.", "This is the lowest state found from nine collinear starts. On the structure relaxed from parallel spins, rougher runs with fewer k-points give the states these energies in meV per Fe, by the share of Fe–Fe pairs that are opposed: this order (all at 3.86 Å, all at 4.30 Å and half at 5.95 Å), −32; half at 3.86 Å, all at 4.30 Å and half at 5.95 Å, −26; none at 3.86 Å, all at 4.30 Å and half at 5.95 Å, −21; all at 3.86 Å, none at 4.30 Å and none at 5.95 Å, −11.7; parallel, 0. With the full k-points, and relaxed only where that promised a gain, this state lies 32 meV per Fe below parallel spins. This order promised next to none, so its structure is the one to which the parallel start relaxed. The list leaves out further states, from −11.6 up.", "Band gap (r²SCAN+D4): 1.40 eV, direct. That is in the zone of the magnetic cell, which is twice as large as the crystal's primitive cell and folds its bands."]}, "run_times": {"this_calculation": ["r²SCAN+D4 single point, 12 runs: from 5 s (12 atoms, 36 k-points, light settings) to 31 s (12 atoms, 216 k-points, spin-polarised) on 4 vCPUs (AMD EPYC), summing to 3.7 min.", "r²SCAN+D4 single point, 2 runs (24 atoms, spin-polarised): 9 s (18 k-points, light settings) and 22 s (120 k-points) on 16 vCPUs (AMD EPYC).", "r²SCAN+D4 relaxation (12 atoms, 135 k-points, spin-polarised, 8 steps): 13 s on 16 vCPUs (AMD EPYC).", "r²SCAN+D4 single point with band energies, 2 runs (24 atoms, 120 k-points, spin-polarised): 28 s (bands at 24 k-points) and 94 s (bands at 86 k-points) on 16 vCPUs (AMD EPYC).", "Together these used 59 vCPU-minutes."]}}